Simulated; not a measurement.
{"formula": "Mg3Sb2", "space_group": "P-3m1", "property": "point defect", "of": {"defect": "interstitial Mg"}, "method": {"name": "r²SCAN+rVV10 supercell at one k-point, searched from several starting structures in PBEsol, corrected for its size, and set against HSE06's band edges", "program": "VASP 6.6.1, with our DFT code for the band edges and the permittivity, and pydefect 0.10.1 for the correction", "known_error": "This sort of defect wasn't checked systematically, but donors' levels deeper than 0.1 eV were 0.4 eV from measured ones on average, and anion vacancies' 0.6 eV; formation energies were 0.5 eV off for Schottky and Frenkel pairs, nearly all in halides, and a like calculation of neutral oxygen vacancies was 0.8 eV off."}, "notes": ["Charges from +2 to 0 were calculated, in a supercell of 50 atoms whose images lie 10.7 Å apart. There, at one mean-value k-point, away from Γ, VASP relaxed eight defect structures with PBEsol, and then, with r²SCAN+rVV10, the best at each charge that the defect held. A relaxation stops, often at its first step in the second functional, once it is predicted to gain under 4 meV more in the first or 8 meV in the second, and that gain is counted. One that runs out of steps may have up to 50 meV left. The size correction (after Kumagai and Oba) uses a static permittivity of 25 to 27 by axis.", "Only its likeliest places were calculated, so a lower one may have been missed. Only the nearest neighbours are listed, so longer bonds may be left out.", "The remaining notes are on the crystal's structure and ground state.", "A real form can lie above another if it is made at high pressure or temperature. DFT can also misrank two forms, as r²SCAN puts rutile above anatase, and hcp Co above bcc.", "Without spin–orbit coupling, a narrow gap in r²SCAN+rVV10 of a compound of Sb, Te, Hg or Tl can be too wide as well as too narrow.", "With spin–orbit coupling a gap in r²SCAN+rVV10 is usually too narrow, so it needn't be nearer the real one than the gap without."], "caution": "Some of these results are doubtful; see the notes after them.", "structure": {"cell": {"a": 4.554, "c": 7.216}, "sites": [["Mg", "1a", 0, 0, 0], ["Mg", "2d", "1/3", "2/3", 0.3666], ["Sb", "2d", "1/3", "2/3", 0.7721]], "relaxed_in": "r²SCAN+rVV10", "starting_structure": "a measured one from the Crystallography Open Database"}, "values": {"host_band_gap_eV": 0.62, "stable_charges": [2, 1, 0], "further_charges_may_be_stable": true, "transition_levels": [{"charges": "+2/+1", "above_valence_band_eV": 0.6, "below_conduction_band_eV": 0.02, "kind": "shallow donor"}, {"charges": "+1/0", "above_valence_band_eV": 0.62, "below_conduction_band_eV": 0.0, "kind": "shallow donor"}], "formation_energy_with_fermi_level_at_valence_band_top_eV": {"+2": 0.21, "+1": 0.82, "0": 1.43}, "formation_energy_with_fermi_level_in_mid_gap_eV": 0.83, "growth_for_these_energies": {"favours_the_defect": "most", "chemical_potentials_from_elements_at_0_K_eV": {"Mg": 0.0}, "in_equilibrium_with": ["elemental Mg"]}, "opposite_growth": {"chemical_potentials_from_elements_at_0_K_eV": {"Mg": -0.81}, "in_equilibrium_with": ["elemental Sb"], "adds_to_formation_energy_eV": 0.81}}, "ground_state": {"method": "r²SCAN+rVV10", "program": "our DFT code", "energy_above_hull_meV_per_atom": 7, "magnetic_order": "none"}, "notes_on_the_results": {"notes": ["Aligned by the mean electrostatic potential, HSE06's valence-band top lies 0.16 eV below r²SCAN+rVV10's, and its conduction-band bottom 0.06 eV below r²SCAN+rVV10's, whose gap is 0.52 eV with the supercell's settings. These values leave out spin–orbit coupling, which narrows the ground state's gap by 0.12 eV. Unless it is said below, a deep level stays put while those edges move, so its depth changes by that edge's shift.", "The level (+2/+1) is shallow: no deeper state of its electron was found by a search that began in PBEsol, and a hydrogen-like model with a calculated band mass of 0.22 free-electron masses binds it by roughly 0.019 eV. The level (+1/0) is shallow: no deeper state of its electron was found by a search that began in PBEsol, and a hydrogen-like model with a calculated band mass of 0.22 free-electron masses binds it by under 0.01 eV.", "At a charge of +2, it has 6 Mg at 3.00 to 3.03 Å and 6 Sb at 3.13 to 3.25 Å.", "No run was made at a negative charge, since the search stops where PBEsol shows no level of the defect's own for more electrons, so such a state isn't ruled out.", "The remaining notes are on the crystal's structure and ground state.", "The crystal lies 7 meV per atom above another structure of this formula, one from the Materials Project in space group Ia-3."]}, "run_times": {"this_property": ["Our DFT code, r²SCAN single point, 2 runs (5 atoms): 3 s (100 k-points) and 4 s (320 k-points) on 4 vCPUs (AMD EPYC).", "Our DFT code, r²SCAN single point with band energies, 4 runs (5 atoms): from 4 s (240 k-points, bands at 12 k-points) to 7 s (240 k-points, bands at 118 k-points) on 4 vCPUs (AMD EPYC), summing to 23 s.", "Our DFT code, HSE06 single point with band energies (5 atoms, 144 k-points, bands at 2 k-points): 33 s on 16 vCPUs (AMD EPYC).", "Our DFT code, r²SCAN DFPT Γ-point phonons, permittivity and Born charges with their ground state (5 atoms, 144 k-points, 1,152-point k-mesh for the density and further k-points of its own for the field's response): 46 s on 16 vCPUs (AMD EPYC).", "pydefect, finite-size charge corrections, 6 runs: 2 to 3 s each on 4 vCPUs (AMD EPYC), summing to 15 s.", "Its runs, timed or not, include those on the perfect crystal, and any on an element, but not those behind its hull of competing phases."]}}